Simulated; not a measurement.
{"formula": "Y3Ni6Al2", "space_group": "Im-3m", "property": "Bader charges", "method": {"name": "r²SCAN, with Bader's analysis of the density", "program": "our DFT code", "known_error": "In our tests on over 100 crystals, our DFT code's and VASP's mean charges of an element differed by 0.01 e in the median, and by about 0.3 e at most, in perchlorates, where our DFT code's match a calculation with all the electrons."}, "notes": ["A Bader charge is not an oxidation state: in a salt it's usually smaller, and in an alloy it also counts how the atoms share the space.", "Our own script averages the atoms' charges, and gives any maximum of the density on a bond between two like atoms of a non-metal or metalloid to those atoms.", "Electrons between the atoms, as in an electride, count as an atom's unless the density has a maximum there."], "values": {"mean_charges_e": {"Y": 1.46, "Ni": -1.08, "Al": 1.1}, "mean_basin_volumes_Å3": {"Y": 16.6, "Ni": 16.8, "Al": 11.6}, "electrons_outside_the_atoms_per_formula_unit": 0.1}, "structure": {"cell": {"a": 8.882}, "sites": [["Y", "12e", 0.2942, 0, 0], ["Ni", "24h", 0, 0.3332, 0.3332], ["Al", "8c", 0.25, 0.25, 0.25]], "relaxed_in": "r²SCAN", "starting_structure": "a measured one from the Crystallography Open Database"}, "ground_state": {"method": "r²SCAN", "program": "our DFT code", "energy_above_hull_meV_per_atom": 0, "magnetic_order": "none"}, "notes_on_the_results": {"notes": ["The density has maxima away from the nuclei, whose 0.10 electrons per formula unit belong to no atom."]}, "run_times": {"this_property": ["Our DFT code, r²SCAN single point with Bader charges (22 atoms, 7×7×7 k-mesh): 46 s on 4 vCPUs (AMD EPYC)."]}}